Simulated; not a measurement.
{"formula": "Ag2TeO4", "space_group": "C2/c", "property": "surface energy and band edges", "of": {"face": "(1 0 -2)", "termination": "O, with O at 0.08 Å, O at 0.25 Å and 2 O at 0.41 Å beneath it as cut"}, "method": {"name": "r²SCAN on a slab", "program": "dft", "known_error": "In our r²SCAN tests on ten faces, ionisation energies were 0.8 eV too low on average and up to 1.7 (MgO and ZnO), and seven faces' affinities 0.4 eV off on average and up to 1.2; the surface energy is untested."}, "notes": ["The band edges are the crystal's own, and leave out the face's states in the gap.", "The slab is bare and stoichiometric. A learned potential (PET-OMat) chose its cut and starting positions, from which r²SCAN relaxed it, with its middle held. A reconstruction may have been missed.", "The values leave out spin–orbit coupling.", "The remaining notes are on the crystal's structure and ground state.", "r²SCAN puts Cu's and Ag's filled d levels too high, so such a compound's gap is typically 0.8 to 1.5 eV too narrow, and can close."], "caution": "Some of these results are doubtful; see the notes after them.", "structure": {"cell": {"a": 8.994, "b": 9.294, "c": 13.72, "beta": 90.92}, "sites": [["Ag", "4e", 0, 0.0404, 0.25], ["Ag", "4e", 0, 0.7194, 0.25], ["Ag", "8f", 0.1335, 0.3522, 0.5679], ["Ag", "8f", 0.1774, 0.4399, 0.3252], ["Te", "4a", 0, 0, 0], ["Te", "8f", 0.2064, 0.2932, 0.1042], ["O", "8f", 0.0423, 0.1548, 0.0961], ["O", "8f", 0.0842, 0.4396, 0.1504], ["O", "8f", 0.1213, 0.0756, 0.8927], ["O", "8f", 0.1604, 0.1125, 0.5469], ["O", "8f", 0.1645, 0.3454, 0.9665], ["O", "8f", 0.2363, 0.2862, 0.7749]], "relaxed_in": "r²SCAN", "starting_structure": "a calculated one from the Materials Project", "slab": {"atoms": 252, "thickness_A": 16.5, "surface_cell": {"a": 9.29, "b": 22.45, "gamma": 90.0}}}, "values": {"surface_energy_J_per_m2": 0.65, "ionisation_energy_eV": 6.58, "electron_affinity_eV": 6.31, "filled_surface_states_above_valence_top_eV": 0.29, "tensile_surface_stress_averaged_over_directions_N_per_m": 0.4, "outer_atoms_move_out_from_slab_middle_A": {"O": 0.03}}, "ground_state": {"method": "r²SCAN", "program": "dft", "energy_above_hull_meV_per_atom": 0, "magnetic_order": "none"}, "notes_on_the_results": {"notes": ["Relaxing forms new Ag–O bonds of 2.16 Å in place of severed ones.", "It moves O atoms by up to 1.4 Å, so the values are of a face that has rearranged, and may no longer end as it was cut.", "HSE06 wasn't run on this slab, and so gives no band edges, but it gives the crystal a gap of 1.25 eV.", "The cut breaks 9.6 Ag–O (2.38 to 2.63 Å) and 3.8 Te–O (1.98 to 2.00 Å) bonds per nm², besides 3.8 Ag–O (2.79 to 2.89 Å) contacts, for the two new faces together.", "The remaining notes are on the crystal's structure and ground state.", "The ground state's band edges weren't searched for again with spin–orbit coupling, so its gap with that may be too wide."]}, "run_times": {"this_property": ["The learned potential PET-OMat, first guess at the structure, which DFT may not use (42 atoms): 15 s on 4 vCPUs (AMD EPYC).", "The learned potential PET-OMat, screening and relaxations of candidate slabs, 4 runs: from 5.0 min (at most 128 atoms, 1 face) to 20 min (at most 128 atoms, 13 faces) on 16 vCPUs (Intel Xeon), summing to 36 min.", "r²SCAN relaxation in a fixed cell (168 atoms, 3 k-points, cell with vacuum, 8 steps): 8 s on one H100 GPU.", "r²SCAN relaxation in a fixed cell, 5 runs (cell with vacuum): from 2.0 min (126 atoms, 6 k-points, 7 steps) to 7.0 min (168 atoms, 9 k-points, 5 steps) on 16 vCPUs, summing to 22 min.", "r²SCAN relaxation in a fixed cell (210 atoms, 12 k-points, cell with vacuum, 11 steps): 11 min on 32 vCPUs (AMD EPYC).", "r²SCAN single point, 12 runs: from 19 s (84 atoms, 4 k-points, cell with vacuum) to 14 min (210 atoms, 24 k-points, cell with vacuum) on 16 vCPUs, summing to 55 min.", "r²SCAN single point (42 atoms, 104 k-points): 2.5 min on 4 vCPUs (Intel Xeon 6975P-C).", "r²SCAN single point with band energies, 5 runs: from 10 s (42 atoms, 30 k-points, bands at 1 k-point) to 14 min (210 atoms, 24 k-points, bands at 12 k-points, cell with vacuum) on 16 vCPUs, summing to 35 min.", "HSE06 single point with band energies (42 atoms, 30 k-points, bands at 1 k-point): 62 s on 32 vCPUs (AMD EPYC).", "HSE06 single point (84 atoms, 4 k-points, cell with vacuum): 3.0 min on 16 vCPUs (AMD EPYC).", "Together these used 47 vCPU-hours and 8 s of an H100.", "These runs were for 4 cuts of its faces together."]}}